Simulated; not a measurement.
{"formula": "CaGd2Te4", "space_group": "P2/m", "property": "relaxed structure and formation energy", "method": {"name": "r²SCAN+rVV10", "program": "dft"}, "notes": ["A learned potential took the relaxation's first steps, and DFT finished it. No distortion of lower symmetry was looked for, except any that an order of spins or orbitals brings, so the crystal may be unstable against one.", "The values with spin–orbit coupling rest on a further run, with no atom moved and the spins started along c. All the others leave it out.", "The hull is built from a list of measured and predicted phases of these elements, in the same method. Most of those were relaxed by a learned potential and then loosely by DFT, which in a few left the potential's cell as it was.", "A label such as Gd1 counts that element's sites, in the structure's order.", "Its gap is called direct or indirect in the zone of the magnetic cell, which is twice as large as the crystal's primitive cell and folds its bands.", "Without spin–orbit coupling, a narrow gap in r²SCAN+rVV10 of a compound of Sb, Te, Hg or Tl can be too wide as well as too narrow.", "With spin–orbit coupling a gap in r²SCAN+rVV10 is usually too narrow, so it needn't be nearer the real one than the gap without.", "r²SCAN+rVV10 can choose the wrong magnetic order, or give one to a crystal that really has none."], "caution": "Some of these results are doubtful; see the notes after them.", "values": {"formation_energy_eV_per_atom": -1.707, "energy_above_hull_meV_per_atom": 20, "cohesive_energy_eV_per_atom": 4.68, "band_gap_eV": 0.95, "gap_is_direct": true, "least_direct_gap_eV": 0.95, "density_g_per_cm3": 5.91, "volume_Å3_per_atom": 34.73, "magnetic_order": "antiferromagnetic", "kind_of_order_is_decided_in_this_method": false, "net_moment_μB_per_formula_unit": 0.0, "formation_energy_with_spin_orbit_eV_per_atom": -1.7, "band_gap_with_spin_orbit_eV": 0.68, "dimensions_of_bonding": 3, "is_polar": false, "nearest_neighbours_Å": {"Gd–Te": 3.05, "Ca–Te": 3.12}, "neighbours": {"Ca": "6 Te (2 at 3.12 and 4 at 3.17 Å) [CaTe₆ octahedron]", "Gd1": "6 Te (4 at 3.11 and 2 at 3.13 Å) [GdTe₆ octahedron]", "Gd2": "6 Te (2 at 3.05 and 4 at 3.11 Å) [GdTe₆ octahedron]", "Te1": "3 Gd (1 at 3.05 and 2 at 3.11 Å) and 1 Ca at 3.12 Å", "Te2": "3 Gd (2 at 3.11 and 1 at 3.13 Å) and 2 Ca at 3.17 Å"}, "lowest_mixture_of_other_formulas": [{"formula": "Gd2Te3", "space_group": "Pnma", "share_of_atoms": 0.714, "formation_energy_eV_per_atom": -1.648, "structure_is_from": "the Materials Project"}, {"formula": "CaTe", "space_group": "Fm-3m", "share_of_atoms": 0.286, "formation_energy_eV_per_atom": -1.927, "structure_is_from": "the Materials Project"}], "energy_above_that_mixture_meV_per_atom": 20}, "structure": {"cell": {"a": 7.562, "b": 4.417, "c": 7.663, "beta": 108.24}, "sites": [["Ca", "1a", 0, 0, 0], ["Gd", "1f", 0, 0.5, 0.5], ["Gd", "1g", 0.5, 0, 0.5], ["Te", "2m", 0.2475, 0, 0.7423], ["Te", "2n", 0.2588, 0.5, 0.2505]], "relaxed_in": "r²SCAN+rVV10", "before_relaxation": {"source": "a calculated one, made by putting other elements into a structure from the Materials Project or the Crystallography Open Database and relaxing it with the learned potential PET-OMat", "space_group": "P2/m", "cell": {"a": 7.614, "b": 4.468, "c": 7.785, "beta": 108.17}, "sites": [["Ca", "1a", 0, 0, 0], ["Gd", "1f", 0, 0.5, 0.5], ["Gd", "1g", 0.5, 0, 0.5], ["Te", "2m", 0.2445, 0, 0.7378], ["Te", "2n", 0.2585, 0.5, 0.253]]}}, "notes_on_the_results": {"notes": ["Through its 6 Te, Ca shares edges with 2 Ca and 6 Gd, and corners with 6 Gd. Through its 6 Te, Gd1 shares edges with 4 Ca and 6 Gd. Through its 6 Te, Gd2 shares edges with 2 Ca and 6 Gd, and corners with 6 Ca.", "The formation energy is relative to fcc Ca, ferromagnetic hcp Gd and trigonal Te.", "Learned potentials relaxed some other structures of this formula and put them higher, and DFT didn't calculate them, so one may still be lower. The nearest are in space groups Pnma and I-42d, and are estimated to lie about 30 and 35 meV per atom higher.", "The relaxed crystal is itself among the listed phases, one built by analogy with a form of CaY₂Te₄.", "The magnetic order is undecided, since the lowest states are too close to rank with confidence.", "The gap depends on the order: in r²SCAN+rVV10 and on the same k-points, another state, with a net moment of 14.0 μB per formula unit, has a gap that is 0.35 eV narrower."], "on_the_method": {"known_error": "On compounds with a large volume per atom in our tests, it missed measured formation enthalpies by 0.06 eV per atom and volumes by 1.7% on average. Its competing phases and elements may have used any of our builds. Put on one zero, their energies agreed within 0.13 meV per atom in nine of ten, but about one magnetic run in fifty ended in another state."}}, "run_times": {"relaxation_and_ground_state": ["r²SCAN+rVV10 single point, 15 runs (spin-polarised): from 8 s (7 atoms, 72 k-points, light settings) to 87 s (14 atoms, 96 k-points) on 4 vCPUs, summing to 5.5 min.", "r²SCAN+rVV10 single point, 6 runs (spin-polarised): from 7 s (14 atoms, 30 k-points, light settings) to 12 s (28 atoms, 16 k-points, light settings) on 16 vCPUs, summing to 55 s.", "r²SCAN+rVV10 relaxation (7 atoms, 80 k-points, spin-polarised, 5 steps): 47 s on 4 vCPUs (Intel Xeon Platinum 8259CL).", "r²SCAN+rVV10 single point with band energies (14 atoms, 96 k-points, bands at 83 k-points, spin-polarised): 48 s on 16 vCPUs (AMD EPYC).", "r²SCAN+rVV10 single point with band energies (14 atoms, 96 k-points, bands at 5 k-points, spin-polarised): 4 s on one H100 GPU.", "r²SCAN+rVV10 single point with band energies (14 atoms, 30 k-points, bands at 11 k-points, spin-polarised): 54 s on 4 vCPUs (Intel Xeon 6975P-C).", "r²SCAN+rVV10+SOC single point with band energies, 2 runs (14 atoms, 30 k-points): 5.6 min (bands at 11 k-points) and 26 min (with a search for the band edges over many further k-points) on 16 vCPUs (AMD EPYC).", "Together these used 9.3 vCPU-hours and 4 s of an H100."]}}